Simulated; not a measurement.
{"formula": "KNaAgF6", "space_group": "C2", "property": "electric field gradients and quadrupole couplings", "method": {"name": "r²SCAN", "program": "dft", "known_error": "In our tests on 74 crystals, none a known magnet or with a U, 83 quadrupole couplings lay typically 10% from the measured ones, but small ones can be far off, and in four salts with nearly degenerate d orbitals Fe's Mössbauer splittings were mostly 1.6 to 3 times too large."}, "notes": ["The gradients are for atoms at rest. Vzz is the tensor's principal value of largest size. A coupling is the size of eQVzz/h, for the isotope's tabulated quadrupole moment Q (Stone, IAEA, INDC(NDS)-0833, 2021). A site's number counts its element's sites in the structure's order.", "The gradients are those of the magnetic state, whose order, uneven filling of the orbitals or slight distortion can give a site a gradient or an asymmetry that the structure's symmetry forbids. Where it makes a site's atoms differ, the largest is given. An NQR line leaves out the hyperfine field of that order, which would split it.", "The remaining notes are on the crystal's structure and ground state.", "r²SCAN can choose the wrong magnetic order, or give one to a crystal that really has none."], "caution": "The crystal's structure or ground state is in some doubt; see the notes after the results.", "values": {"sites": {"K": {"Vzz_1e21_V_per_m2": -1.07, "asymmetry": 0.61, "isotope": "39K", "quadrupole_coupling_size_MHz": 1.56, "highest_NQR_line_MHz": 0.829}, "Na": {"Vzz_1e21_V_per_m2": 0.86, "asymmetry": 0.3, "Vzz_axis": "at 74° to its shortest bond (to F)", "isotope": "23Na", "quadrupole_coupling_size_MHz": 2.16, "highest_NQR_line_MHz": 1.1}, "Ag": {"Vzz_1e21_V_per_m2": -19.8, "asymmetry": 0.02}, "F1": {"Vzz_1e21_V_per_m2": 24.0, "asymmetry": 0.07}, "F2": {"Vzz_1e21_V_per_m2": 24.0, "asymmetry": 0.07}, "F3": {"Vzz_1e21_V_per_m2": 16.7, "asymmetry": 0.07}}}, "structure": {"cell": {"a": 5.839, "b": 9.609, "c": 5.521, "beta": 90.99}, "sites": [["K", "2a", 0, 0, 0], ["Na", "2b", 0, 0.6764, 0.5], ["Ag", "2b", 0, 0.3342, 0.5], ["F", "4c", 0.1388, 0.4793, 0.693], ["F", "4c", 0.1516, 0.1934, 0.6927], ["F", "4c", 0.2112, 0.8254, 0.7196]], "relaxed_in": "r²SCAN", "starting_structure": "a calculated one from the Alexandria database"}, "ground_state": {"method": "r²SCAN", "program": "dft", "energy_above_hull_meV_per_atom": 25, "magnetic_order": "ferromagnetic", "kind_of_order_is_decided_in_this_method": false}, "notes_on_the_results": {"notes": ["The remaining notes are on the crystal's structure and ground state.", "The magnetic order is undecided, since the lowest states are too close to rank with confidence.", "Without a U, the gap in r²SCAN of a compound with moments on an open d shell can be several times too narrow."]}, "run_times": {"this_property": ["r²SCAN single point with electric field gradients (9 atoms, 240 k-points, spin-polarised): 15 s on 16 vCPUs (Intel Xeon)."]}}